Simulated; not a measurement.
{"formula": "CoRh2Te4", "space_group": "C2/m", "property": "electric field gradients and quadrupole couplings", "method": {"name": "r²SCAN", "program": "dft", "known_error": "In our tests on 74 crystals, none a known magnet or with a U, 83 quadrupole couplings lay typically 10% from the measured ones, but small ones can be far off, and in four salts with nearly degenerate d orbitals Fe's Mössbauer splittings were mostly 1.6 to 3 times too large."}, "notes": ["The gradients are for atoms at rest. Vzz is the tensor's principal value of largest size. A coupling is the size of eQVzz/h, for the isotope's tabulated quadrupole moment Q (Stone, IAEA, INDC(NDS)-0833, 2021). A site's number counts its element's sites in the structure's order.", "Spin–orbit coupling is left out, which can move the gradients at and beside Te. In our tests it moved some heavy elements' by next to nothing, and Bi's in Bi₂Se₃ by over half.", "The gradients are those of the magnetic state, whose order, uneven filling of the orbitals or slight distortion can give a site a gradient or an asymmetry that the structure's symmetry forbids. Where it makes a site's atoms differ, the largest is given. An NQR line leaves out the hyperfine field of that order, which would split it.", "The remaining notes are on the crystal's structure and ground state.", "r²SCAN can give a metal moments that are too large, or that the real one lacks, and can choose the wrong order.", "r²SCAN puts the magnetic metals Cr, Fe and Co too low in energy beside many of their compounds, so this crystal's energy above the hull may be too high."], "caution": "Some of these results are doubtful; see the notes after them.", "values": {"sites": {"Co": {"Vzz_1e21_V_per_m2": -3.33, "asymmetry": 0.83, "Vzz_axis": "along b", "isotope": "59Co", "quadrupole_coupling_size_MHz": 33.8, "highest_NQR_line_MHz": 6.7}, "Rh": {"Vzz_1e21_V_per_m2": 2.37, "asymmetry": 0.89}, "Te1": {"Vzz_1e21_V_per_m2": -4.52, "asymmetry": 0.66}, "Te2": {"Vzz_1e21_V_per_m2": -6.61, "asymmetry": 0.44}}}, "structure": {"cell": {"a": 12.915, "b": 4.039, "c": 6.971, "beta": 121.99}, "sites": [["Co", "2a", 0, 0, 0], ["Rh", "4i", 0.2529, 0, 0.2607], ["Te", "4i", 0.1279, 0, 0.4634], ["Te", "4i", 0.372, 0, 0.0374]], "relaxed_in": "r²SCAN", "starting_structure": "a calculated one from the Alexandria database"}, "ground_state": {"method": "r²SCAN", "program": "dft", "energy_above_hull_meV_per_atom": 67, "magnetic_order": "antiferromagnetic"}, "notes_on_the_results": {"notes": ["By Löwdin's projections, Co's d orbitals hold 7.81 electrons, and dxy + dx²−y² − (dxz + dyz)/2 − dz² is −0.15, with z along the axis of Vzz. These counts move charge from anions to cations, so they compare only between sites with like neighbours, and to about 0.03 electron. A positive imbalance makes Vzz more positive, but uneven p orbitals, which aren't counted, often outweigh it.", "At Rh, Te1 and Te2, a coarser mesh of k-points may change the gradient by up to a quarter, or by 0.04 × 10²¹ V/m² where it is small.", "Where the asymmetry is near 1, Vzz's sign and axis say little."]}, "run_times": {"this_property": ["r²SCAN single point with electric field gradients, 2 runs (14 atoms, spin-polarised): 50 s (288 k-points) and 1.9 min (735 k-points) on 16 vCPUs (AMD EPYC).", "r²SCAN single point (14 atoms, 288 k-points, spin-polarised): 79 s on 16 vCPUs (AMD EPYC).", "Together these used 64 vCPU-minutes."]}}